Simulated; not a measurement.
{"formula": "Tl3VS4", "space_group": "I-43m", "property": "relaxed structure and ground state", "method": {"name": "r²SCAN0", "program": "dft", "in_general": "The crystal is relaxed with density functional theory in a plane-wave PAW code, using r²SCAN0, a hybrid of r²SCAN with a quarter of exact exchange, with spin. DFT starts from a learned potential's guess (PET-MAD or PET-OMat) where that lies near the starting structure, and from the starting structure too where the guess goes far. A few collinear magnetic orders are tried wherever a moment survives, and the relaxation keeps the starting symmetry unless such an order lowers it. All this is at 0 K, for perfectly ordered crystals, without zero-point energy, spin–orbit coupling, a Hubbard U or long-range dispersion forces. Here r²SCAN relaxes each crystal first and searches its magnetic orders. r²SCAN0 then relaxes it again on a coarser k-mesh, and its energy is corrected to the usual mesh by the change that r²SCAN shows between the two. In HSE06, where we tested it, that leaves an error of about 2 meV per atom in an insulator, and up to 20 in a metal. Where both functionals give a crystal no moments and a gap of over 0.15 eV, and r²SCAN shows that the coarser mesh displaces its structure, that is corrected in the same way.", "caveats": ["Spin–orbit coupling, which is left out, may narrow this gap. In our tests on 202 insulators with thallium, pooled over methods from PBE and r²SCAN to hybrids and G₀W₀, it took 0.15 eV off the gap in the median, and up to 1.0."]}, "structure": {"cell": {"a": 7.594}, "sites": [["Tl", "6b", 0, 0.5, 0.5], ["V", "2a", 0, 0, 0], ["S", "8c", 0.1621, 0.1621, 0.1621]], "relaxed_in": "r²SCAN0", "starting_structure": "a measured one from the Crystallography Open Database", "before_relaxation": {"space_group": "I-43m", "cell": {"a": 7.504}, "sites": [["Tl", "6b", 0, 0.5, 0.5], ["V", "2a", 0, 0, 0], ["S", "8c", 0.167, 0.167, 0.167]]}}, "values": {"volume_Å3_per_atom": 27.37, "density_g_per_cm3": 6.01, "band_gap_eV": 3.8, "least_direct_gap_eV": 3.8, "magnetic_order": "none"}, "measured": ["Measured at an unlisted temperature: a = 7.504 Å (Comptes Rendus Hebdomadaires des Seances de l'Academie des Sciences, Serie C, Sciences Chimiques 287, 47, 1978; COD 1530958). The relaxed volume is 3.6% larger. In the measured cell, the relaxed fractional coordinates put every atom within 0.07 Å of its measured place."], "notes_on_the_results": {"notes": ["Relaxed Tl₃VS₄: space group I-43m, 8 atoms in the primitive cell, 27.37 Å³ per atom, 6.01 g/cm³", "Neighbours: Tl has 4 S at 3.10 Å, 4 Tl at 3.80 Å and 2 V at 3.80 Å. V has 4 S at 2.13 Å [VS₄ tetrahedron]. S has 1 V at 2.13 Å and 3 Tl at 3.10 Å.", "Formation energy: −0.776 eV per atom, from hcp Tl (space group P6_3/mmc), bcc V (space group Im-3m) and orthorhombic S₈ (space group Fddd).", "Magnetism: no moments.", "r²SCAN had relaxed the crystal to 27.33 Å³ per atom.", "Band gap (r²SCAN0): 3.80 eV, direct, at N. Spin–orbit coupling, which is left out, may narrow this gap. In our tests on 202 insulators with thallium, pooled over methods from PBE and r²SCAN to hybrids and G₀W₀, it took 0.15 eV off the gap in the median, and up to 1.0. On this structure r²SCAN's gap is 2.26 eV, and direct."]}, "run_times": {"this_calculation": ["r²SCAN single point, 3 runs (8 atoms): from 3 s (3×3×3 k-mesh) to 10 s (4×4×4 k-mesh, spin-polarised) on 4 vCPUs (AMD EPYC), summing to 19 s.", "r²SCAN relaxation, 2 runs (8 atoms): 7 s (4×4×4 k-mesh, 5 steps) and 7 s (6×6×6 k-mesh, 2 steps) on 4 vCPUs (AMD EPYC).", "r²SCAN0 relaxation (8 atoms, 3×3×3 k-mesh, 5 steps): 25 s on 16 vCPUs (AMD EPYC).", "r²SCAN single point with band energies, 2 runs (8 atoms, 4×4×4 k-mesh): 6 s (bands at 32 k-points) and 7 s (bands at 34 k-points) on 4 vCPUs (AMD EPYC).", "r²SCAN0 single point with band energies (8 atoms, 4×4×4 k-mesh, bands at 1 k-point): 27 s on 16 vCPUs (AMD EPYC).", "Together these used 17 vCPU-minutes."]}}